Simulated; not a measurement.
{"formula": "BiInSe3", "space_group": "Cmc2_1", "property": "Seebeck coefficient against doping and temperature", "of": {"carriers": "electrons"}, "method": {"name": "Boltzmann equation at a constant relaxation time, on r²SCAN's bands with spin–orbit coupling and without rVV10", "program": "The DFT code and BoltzTraP2 26.3.1", "known_error": "In our tests on 18 doped crystals with gaps under 1 eV in r²SCAN, it missed 76 measured coefficients by 24 μV/K in the median, and nine in ten by under 100. Our checks add no k-points between the lines that a note describes, so a value can occasionally be off by several times what they show, above all where many bands cross near an edge, as in a supercell."}, "notes": ["Each mass is that of one parabolic band with as many electrons and the same conductivity or Seebeck coefficient. Those are of the electrons alone, and count the undoped crystal's own among them.", "The values without an axis are for grains of all orientations side by side.", "While one sign of carrier conducts, the coefficient depends on how the relaxation time changes with energy, and not on its length. The second set of values has scattering in proportion to the density of states, which in doped crystals missed measurements by more, nearly always falling short, and sometimes had the wrong sign.", "Doping only moves the Fermi level in the static crystal's bands, which is crude at 10²¹ per cm³. Phonon drag and polarons are left out, and whether the crystal can be so doped or so heated isn't calculated.", "The remaining notes are on the crystal's structure and ground state.", "Without spin–orbit coupling, the gap in r²SCAN+rVV10 of a compound of Pb, Bi or Po can be far wider than the real one, as it is in PbTe and Bi₂Te₃.", "With spin–orbit coupling a gap in r²SCAN+rVV10 is usually too narrow, so it needn't be nearer the real one than the gap without."], "caution": "Some of these results are doubtful; see the notes after them.", "values": {"net_doping_per_cm3": [1e+18, 1e+19, 1e+20, 1e+21], "seebeck_coefficient_microvolt_per_K": {"300 K": [-333, -157, -85, -41], "600 K": [-476, -290, -161, -83], "900 K": [-549, -396, -231, -116]}, "seebeck_coefficient_with_scattering_by_density_of_states_microvolt_per_K": {"300 K": [-274, -97, 14, 18], "600 K": [-368, -177, -25, 14], "900 K": [-439, -253, -80, 4]}, "seebeck_coefficient_by_axis_microvolt_per_K": {"a": {"300 K": [-334, -159, -88, -47], "600 K": [-483, -297, -167, -91], "900 K": [-552, -405, -240, -124]}, "b": {"300 K": [-329, -151, -69, -22], "600 K": [-455, -267, -138, -56], "900 K": [-534, -364, -200, -86]}, "c": {"300 K": [-336, -162, -96, -42], "600 K": [-491, -306, -174, -87], "900 K": [-557, -412, -244, -121]}}, "conductivity_over_relaxation_time_1e18_per_ohm_m_s": {"300 K": [0.099, 0.94, 6.7, 35], "600 K": [0.077, 0.74, 5.8, 33], "900 K": [0.059, 0.54, 4.7, 30]}, "conductivity_over_relaxation_time_by_axis_1e18_per_ohm_m_s": {"a": {"300 K": [0.14, 1.3, 10, 56], "600 K": [0.11, 1.1, 8.8, 53], "900 K": [0.09, 0.82, 7.3, 49]}, "b": {"300 K": [0.098, 0.91, 5.2, 21], "600 K": [0.069, 0.65, 4.4, 19], "900 K": [0.046, 0.42, 3.4, 17]}, "c": {"300 K": [0.059, 0.56, 4.6, 27], "600 K": [0.049, 0.48, 4.1, 25], "900 K": [0.041, 0.38, 3.4, 23]}}, "undoped_seebeck_coefficient_microvolt_per_K": {"600 K": -310, "900 K": -207}, "undoped_seebeck_coefficient_with_scattering_by_density_of_states_microvolt_per_K": {"600 K": -736, "900 K": -487}, "undoped_seebeck_coefficient_by_axis_microvolt_per_K": {"a": {"600 K": -266, "900 K": -160}, "b": {"600 K": -576, "900 K": -378}, "c": {"600 K": null, "900 K": -154}}, "undoped_conductivity_over_relaxation_time_1e18_per_ohm_m_s": {"600 K": 0.00042, "900 K": 0.019}, "undoped_conductivity_over_relaxation_time_by_axis_1e18_per_ohm_m_s": {"a": {"600 K": 0.00063, "900 K": 0.031}, "b": {"600 K": 0.00032, "900 K": 0.013}, "c": {"600 K": 0.00031, "900 K": 0.014}}, "undoped_carriers_of_each_sign_per_cm3": {"600 K": 3800000000000000.0, "900 K": 2.4e+17}, "fermi_level_above_the_conduction_band_bottom_eV": {"300 K": [-0.03, 0.05, 0.19, 0.39], "600 K": [-0.14, -0.01, 0.14, 0.36], "900 K": [-0.29, -0.12, 0.08, 0.33]}, "conductivity_mass_in_electron_masses": {"300 K": [0.28, 0.3, 0.42, 0.81], "600 K": [0.37, 0.38, 0.49, 0.86], "900 K": [0.51, 0.52, 0.6, 0.94]}, "seebeck_mass_in_electron_masses": {"300 K": [0.28, 0.3, 0.64, 1.4], "600 K": [0.44, 0.47, 0.73, 1.4], "900 K": [0.7, 0.73, 0.9, 1.4]}, "highest_power_factor_over_relaxation_time_1e10_W_per_m_K2_s": {"300 K": 6.2, "600 K": 23, "900 K": 40}, "doping_at_that_power_factor_per_cm3": {"300 K": 3e+20, "600 K": 1e+21, "900 K": 1e+21}, "seebeck_coefficient_at_that_power_factor_microvolt_per_K": {"300 K": -67, "600 K": -83, "900 K": -118}, "with_a_coefficient_of_at_least_100_microvolt_per_K": {"highest_power_factor_over_relaxation_time_1e10_W_per_m_K2_s": {"300 K": 2.8, "600 K": 21}, "doping_at_that_power_factor_per_cm3": {"300 K": 3e+19, "600 K": 5e+20}, "seebeck_coefficient_at_that_power_factor_microvolt_per_K": {"300 K": -101, "600 K": -101}}, "gap_of_these_bands_eV": 0.95}, "structure": {"cell": {"a": 3.973, "b": 20.005, "c": 7.055}, "sites": [["Bi", "4a", 0, 0.1527, 0], ["In", "4a", 0, 0.3497, 0.0138], ["Se", "4a", 0, 0.0824, 0.3436], ["Se", "4a", 0, 0.2397, 0.6437], ["Se", "4a", 0, 0.4256, 0.3335]], "relaxed_in": "r²SCAN+rVV10", "starting_structure": "a calculated one from the Alexandria database"}, "ground_state": {"method": "r²SCAN+rVV10", "program": "dft", "energy_above_hull_meV_per_atom": 24, "magnetic_order": "none"}, "notes_on_the_results": {"notes": ["The undoped crystal's own electrons and holes change the coefficient by 10 μV/K or more up to 10¹⁸ per cm³ at 900 K, and the second set's often at heavier doping and lower temperature too. Those values hang on the gap, and on giving electrons and holes the same relaxation time. r²SCAN usually makes a gap too narrow. HSE06 gives these bands a gap of 1.15 eV.", "The bands have a gap of 0.95 eV, against a gap of 1.25 eV without spin–orbit coupling.", "Within 0.3 eV of their bottom, the conduction bands have minima at a point near k = (0, 0.42, 0) (2 valleys, in one spin–orbit branch), at a point near k = (0, 0.56, 0) (2 valleys, in one spin–orbit branch, 0.14 eV higher), at a point near k = (0.47, 0.99, 0.5) (2 valleys, 0.19 eV higher), at the zone-boundary point k = (0, 1, 0) (one valley, in one spin–orbit branch, 0.20 eV higher) and further off at other points. Here k is in the reciprocal axes of the conventional cell. Valleys with a barrier of under 15 meV between them count as one. Where the coupling parts the spins, a valley that is named for a point may lie beside it. Where two bands cross, the interpolation can make the crossing look like a valley.", "The sums count the calculated bands' states within 1.2 eV of the band edges, with BoltzTraP2's limit on the Fermi function's argument (fd._FD_XMAX) set to 60. For the second set, our script finds the mean squared velocity at each energy in bins of 0.005 meV, on up to eight randomly shifted k-meshes.", "BoltzTraP2 interpolated the bands from 1,324 k-points that symmetry leaves distinct, and misses further points near the edges by about 1 meV. The crystal's lattice planes lie up to 10.0 Å apart, so each k-point near a band edge was put on a line of 16 across the zone, at right angles to those planes. As a check, the sums were repeated with lines of half as many, and with a Fourier series that is smoother from one line to the next, each time with other random shifts. That changes the given tables of Seebeck coefficients and conductivities by 3% or less, with a coefficient's size taken as at least 86 μV/K and at most 500. Any that it changes by over 5%, or doesn't give, is null, as is an axis's coefficient wherever its conductivity is. So is any mass or power factor that rests on one, or itself changes by over 10%, or whose best doping isn't settled.", "The undoped values hang on the gap, and the coefficient above all on the assumption that electrons and holes have the same relaxation time. At 600 K they hold only for a perfect crystal, since a real one's defects can outnumber so few carriers. At 300 K so few carriers cross the gap that they aren't given.", "The highest power factor is sought among the dopings of 10¹⁷ to 10²¹ per cm³ that give the coefficient the carriers' own sign, and leave the Fermi level within 0.5 eV of the gap. At 600 K it is still rising at one of those limits. At 300 and 600 K its coefficient is under 100 μV/K in size, so the carriers' own conduction of heat would leave a poor thermoelectric.", "The remaining notes are on the crystal's structure and ground state.", "Another structure of this formula, one built by analogy in space group P2_1/m, lies 22 meV per atom below the crystal."]}, "run_times": {"this_property": ["r²SCAN single point, 2 runs (10 atoms): 12 s (36 k-points) and 31 s (144 k-points) on 4 vCPUs (AMD EPYC).", "r²SCAN single point with band energies, 2 runs (10 atoms, 36 k-points): 19 s (bands at 15 k-points) and 38 s (bands at 66 k-points) on 4 vCPUs (AMD EPYC).", "r²SCAN+SOC single point with band energies, 4 runs (10 atoms, 36 k-points): from 13 s (bands at 6 k-points) to 99 s (bands at 169 k-points) on 16 vCPUs (AMD EPYC), summing to 3.7 min.", "r²SCAN+SOC single point with band energies, 4 runs (10 atoms, 36 k-points, bands at 244 k-points): 2.8 to 6.2 min each on 16 vCPUs (Intel Xeon), summing to 20 min.", "BoltzTraP2, band interpolation and Boltzmann transport, 3 runs (10 atoms, 22 bands): from 31 s to 49 s (both of those: 1,324 irreducible k-points) on 4 vCPUs (AMD EPYC), summing to 1.9 min.", "BoltzTraP2, band interpolation and search for valleys (10 atoms, 22 bands, 354 irreducible k-points): 8 s on 4 vCPUs (AMD EPYC).", "Together these used 6.5 vCPU-hours."]}}